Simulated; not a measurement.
{"formula": "Rb3La2PuSe6", "space_group": "C2/m", "property": "magnetic ground state among collinear orders", "method": {"name": "r²SCAN+rVV10", "program": "dft", "known_error": "On compounds of Ce, Yb and the actinides in our tests, it told rightly whether a magnet has a net moment or is an antiferromagnet in 29 of 41, and gave moments to 30 of 43 that have no magnetic order."}, "notes": ["The moments are spins alone, and a site's is that within a sphere whose radius is about 0.4 of its atom's shortest bond.", "The values with spin–orbit coupling rest on a further run, with no atom moved and the spins started along c. All the others leave it out. A small change in an actinide's spin doesn't show that the coupling matters little.", "A partly filled 5f shell has several states in r²SCAN, and a calculation can end in one that is up to 0.1 eV per atom above the lowest, with another gap and another ranking of the magnetic orders.", "The moments on plutonium are the spins alone, without the orbital moment, which opposes the spin and is usually as large or larger. The real moments on plutonium, and their order, may be quite different, or they may vanish. With five 5f electrons plutonium's real moment is about 1 μB at most, and with six it is zero, so a larger spin here doesn't mean a larger real moment.", "r²SCAN puts the filled 5f levels of plutonium too high and the empty ones too low, so the real gap may be much wider than r²SCAN's.", "With spin–orbit coupling a gap in r²SCAN+rVV10 is usually too narrow, so it needn't be nearer the real one than the gap without."], "caution": "Some of these results are doubtful; see the notes after them.", "values": {"magnetic_order": "ferromagnetic", "kind_of_order_is_decided_in_this_method": false, "net_moment_μB_per_formula_unit": 5.0, "magnetisation_T": 0.15, "site_moments_μB": {"Pu": 4.84}, "with_spin_orbit": {"sizes_of_spin_moments_μB": {"Pu": 4.67}, "net_spin_moment_μB_per_formula_unit": 4.86}, "without_it_on_the_same_k_points": {"sizes_of_spin_moments_μB": {"Pu": 4.84}, "net_spin_moment_μB_per_formula_unit": 5.0}, "list_of_orders": [{"order": "parallel spins", "energy_meV_per_magnetic_atom": 0}, {"order": "spins opposed in all of the Pu–Pu pairs at 7.62 Å and none at 8.27 Å", "energy_meV_per_magnetic_atom": 0.0}, {"order": "spins opposed in half of the Pu–Pu pairs at 7.62 Å and all at 8.27 Å", "energy_meV_per_magnetic_atom": 0.1}, {"order": "spins opposed in half of the Pu–Pu pairs at 7.62 Å and none at 8.27 Å", "energy_meV_per_magnetic_atom": 0.5}]}, "structure": {"cell": {"a": 7.636, "b": 13.184, "c": 8.271, "beta": 107.92}, "sites": [["Rb", "2a", 0, 0, 0], ["Rb", "4g", 0, 0.3319, 0], ["La", "4h", 0, 0.1665, 0.5], ["Pu", "2d", 0, 0.5, 0.5], ["Se", "4i", 0.2407, 0, 0.7035], ["Se", "8j", 0.2312, 0.3367, 0.7028]], "relaxed_in": "r²SCAN+rVV10", "starting_structure": "a calculated one from the Alexandria database"}, "ground_state": {"method": "r²SCAN+rVV10", "program": "dft", "energy_above_hull_meV_per_atom": 1}, "notes_on_the_results": {"notes": ["By their coarse meshes of k-points, the list's energies can be several meV off.", "The magnetic order is undecided, since the lowest states are too close to rank with confidence. One of them has opposed spins and no net moment, and the values are for another.", "No state is clearly lower than this one, of those found from six collinear starts. The list's distances and energies, per Pu, are from rougher runs with fewer k-points, on the structure relaxed from parallel spins. With the full k-points, and relaxed only where that promised a gain, the best other state lies 0.1 meV per Pu lower. That is so slight that parallel spins are shown by convention. In the rougher runs, an opposed order at +3.3 meV per Pu has a gap in r²SCAN+rVV10 that is 0.06 eV wider than parallel spins'. The list leaves out further states, from +3.1 up."]}}